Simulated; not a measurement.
{"formula": "MgAl2B28", "space_group": "P1", "property": "effective masses", "method": {"name": "r²SCAN without spin–orbit coupling or phonons, as the bare bands' conductivity masses, averaged over each edge's carriers at 300 K", "program": "The DFT code and BoltzTraP2 26.3.1", "known_error": "In our tests against HSE06 with spin–orbit coupling, r²SCAN's mean masses were 8% off for the electrons of 12 semiconductors and 13% off for the holes of nine, which were mostly too light."}, "notes": ["A carrier's mass is the harmonic mean over directions.", "The distance to the next band is the least at one k-point, among the states within 0.1 eV of the edge.", "Coordinates of k are in the reciprocal axes of the conventional cell."], "caution": "The crystal's structure or ground state is in some doubt; see the notes after the results.", "values": {"electron_mass_mₑ": 0.89, "electron_masses_by_direction_mₑ": {"at 20° from [1−10]": 0.59, "at 15° from c": 0.85, "at 17° from the normal to the bc plane": 2.0}, "electron_density_of_states_mass_mₑ": 1.5, "effective_density_of_conduction_states_at_300_K_per_cm3": 4.6e+19, "conduction_bottom_at": "near k = (0.35, −0.02, 0.32)", "distance_to_the_next_conduction_band_eV": 0.84, "hole_mass_mₑ": 1.2, "hole_masses_by_direction_mₑ": {"at 18° from [1−1−1]": 0.65, "at 28° from [111]": 1.6, "at 9° from [01−1]": 3.0}, "hole_density_of_states_mass_mₑ": 2.1, "effective_density_of_valence_states_at_300_K_per_cm3": 7.6e+19, "valence_top_at": "near k = (0.47, −0.38, 0.21)", "distance_to_the_next_valence_band_eV": 0.07}, "structure": {"cell": {"a": 7.159, "b": 7.16, "c": 10.931, "alpha": 101.39, "beta": 102.52, "gamma": 111.38}, "sites": [["Mg", "1a", -0.0048, -0.0004, -0.0035], ["Mg", "1a", 0.4899, 0.2032, 0.2805], ["Al", "1a", 0.0111, 0.6215, 0.3887], ["Al", "1a", 0.2978, 0.6463, 0.6563], ["Al", "1a", 0.7198, 0.5914, 0.125], ["Al", "1a", 0.9558, 0.2638, 0.6966], ["B", "1a", 0.0377, 0.5257, 0.1832], ["B", "1a", 0.0406, 0.3854, 0.0303], ["B", "1a", 0.041, 0.6471, 0.0556], ["B", "1a", 0.115, 0.9751, 0.3083], ["B", "1a", 0.1177, 0.2132, 0.2801], ["B", "1a", 0.123, 0.9885, 0.4757], ["B", "1a", 0.1291, 0.3705, 0.4334], ["B", "1a", 0.1327, 0.2359, 0.5525], ["B", "1a", 0.1949, 0.575, 0.8151], ["B", "1a", 0.1987, 0.807, 0.2247], ["B", "1a", 0.2, 0.3859, 0.1881], ["B", "1a", 0.207, 0.8427, 0.5659], ["B", "1a", 0.2108, 0.5757, 0.9749], ["B", "1a", 0.2277, 0.011, 0.8429], ["B", "1a", 0.2755, 0.214, 0.437], ["B", "1a", 0.2922, 0.382, 0.7179], ["B", "1a", 0.2938, 0.6489, 0.3065], ["B", "1a", 0.3032, 0.8366, 0.0924], ["B", "1a", 0.3069, 0.4189, 0.0554], ["B", "1a", 0.3073, 0.6424, 0.4668], ["B", "1a", 0.3692, 0.851, 0.8514], ["B", "1a", 0.3713, 0.9903, 0.727], ["B", "1a", 0.3823, 0.2391, 0.8052], ["B", "1a", 0.3845, 0.0118, 0.0018], ["B", "1a", 0.3902, 0.2514, 0.9717], ["B", "1a", 0.4594, 0.5778, 0.2244], ["B", "1a", 0.4628, 0.8367, 0.25], ["B", "1a", 0.4661, 0.7002, 0.094], ["B", "1a", 0.5331, 0.5186, 0.6842], ["B", "1a", 0.5377, 0.3847, 0.5287], ["B", "1a", 0.5432, 0.646, 0.5548], ["B", "1a", 0.6092, 0.9683, 0.8084], ["B", "1a", 0.6191, 0.9813, 0.9754], ["B", "1a", 0.6215, 0.2082, 0.7807], ["B", "1a", 0.6293, 0.2329, 0.0526], ["B", "1a", 0.632, 0.3712, 0.9298], ["B", "1a", 0.6926, 0.8011, 0.7245], ["B", "1a", 0.695, 0.3836, 0.6862], ["B", "1a", 0.6978, 0.5815, 0.3142], ["B", "1a", 0.7044, 0.8361, 0.0621], ["B", "1a", 0.7116, 0.579, 0.4753], ["B", "1a", 0.7253, 0.0088, 0.3413], ["B", "1a", 0.7751, 0.2102, 0.9387], ["B", "1a", 0.7873, 0.643, 0.8057], ["B", "1a", 0.7961, 0.3825, 0.2155], ["B", "1a", 0.8018, 0.4165, 0.5556], ["B", "1a", 0.802, 0.6417, 0.9642], ["B", "1a", 0.806, 0.8415, 0.5966], ["B", "1a", 0.8716, 0.8542, 0.3462], ["B", "1a", 0.8725, 0.9852, 0.2238], ["B", "1a", 0.881, 0.2345, 0.3044], ["B", "1a", 0.8837, 0.0099, 0.4992], ["B", "1a", 0.8867, 0.2468, 0.4712], ["B", "1a", 0.958, 0.5808, 0.7249], ["B", "1a", 0.9616, 0.8387, 0.751], ["B", "1a", 0.9668, 0.6983, 0.5973]], "relaxed_in": "r²SCAN", "starting_structure": "a calculated one from the Materials Project"}, "ground_state": {"method": "r²SCAN", "program": "dft", "energy_above_hull_meV_per_atom": 0, "magnetic_order": "none"}, "notes_on_the_results": {"notes": ["The remaining notes are on the crystal's structure and ground state.", "Learned potentials relaxed some other structures of this formula and put them higher, and DFT didn't calculate them, so one may still be lower.", "At its size, the gap in r²SCAN is typically 20 to 40% too narrow, by our tests, and can be under half the real one."]}, "run_times": {"this_property": ["r²SCAN single point with band energies, 6 runs (62 atoms, 24 k-points): from 23 s (bands at 2 k-points) to 2.6 min (bands at 320 k-points) on 16 vCPUs (AMD EPYC), summing to 9.7 min.", "BoltzTraP2, band interpolation and Boltzmann transport (62 atoms, 4 bands, 562 irreducible k-points): 7 s on 4 vCPUs (Intel Xeon).", "Together these used 2.6 vCPU-hours."]}}